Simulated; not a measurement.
{"reaction": "AlBr3(NH3) → AlBr3 + NH3", "what": "Loss of NH3 from amminetribromoaluminium as a neutral molecule, in the gas", "ligands": {"NH3": "ammine"}, "about": "Each species is calculated as one uncharged molecule in vacuum, in its lowest form found, whatever its form in a real solid, liquid or vapour. Molecules are chosen to fill series, and some have never been made.", "series": ["Loss of NH3 from MBr3(NH3) as a neutral molecule, in the gas", "Loss of L from AlBr3L as a neutral molecule, in the gas", "Loss of NH3 from Al(NH3)Z3 as a neutral molecule, in the gas"], "method": {"program": "The DFT code, in Gaussian basis sets, with all electrons and scalar relativity (X2C).", "structures": "Shapes, conformers and spins were searched with the learned potential OrbMol-v2. The lowest few of each spin were then relaxed in PBE0-D3(BJ), which also gave the harmonic vibrations. That used x2c-TZVPPall on C and H, and the energies' basis on other atoms.", "energies": "Single points on those structures, each with a search for lower electronic states, in x2c-TZVPPall (quadruple zeta from K on) with added diffuse functions, and with no counterpoise correction. Open shells are unrestricted, and so is a singlet where that lowers it. Each species has the spin that is lowest in ωB97M-V, which is the main method. ωB97M(2) is a double hybrid.", "CCSD(T)": "On restricted Hartree–Fock orbitals, in x2c-TZVPPall, plus MP2's change on going to x2c-QZVPPall with added diffuse functions. Hf to Hg instead have cc-pwCVTZ-PP and cc-pwCVQZ-PP, with core potentials. The valence is correlated, with any shells just under it, and the rest is frozen. It isn't extrapolated to a complete basis.", "thermal_terms": "An ideal gas at 1 bar, of rigid rotors with PBE0-D3(BJ)'s unscaled harmonic vibrations. The entropy of modes under about 100 cm⁻¹ is damped by Grimme's formula. Only one conformer counts, so entropies and free energies of floppy molecules are rough. All the methods share these terms, and the spin–orbit shift.", "charges_and_bond_orders": "Intrinsic charges and spin populations come from the DFT code's own form of intrinsic atomic orbitals, and bond orders are Wiberg–Mayer indices in similar orbitals.", "spin_orbit_coupling": "Only degenerate radicals' first-order lowering is counted, from their PBE0 orbitals, or for a free atom from the DFT code's built-in PBE atom."}, "check_against_measurements": "On 25 measured binding enthalpies of neutral ligands (mostly CO on transition metals, and amines and ethers on group 13), ωB97M-V is off by a mean of 13 kJ/mol (12%), and misses the marks that were set beforehand. Its changes between like molecules are 52% off, and 23 of the 27 clear ones have the right sign. The other methods' mean errors are PBE0-D3(BJ) 14% (a miss), r²SCAN-D4 17% (a miss), ωB97M(2) 27% (a miss), CCSD(T) 9.9% on 18. CCSD(T)'s leaves out 2 cases with a free Cu atom or opposed spins, withheld by a rule made after this check showed that such values can be far off.", "check_of_the_search": "Of 139 random reactions that were searched again, with 2.5 times the effort and other random starts, 0 of 263 species and 2 of 32 saddles came out over 4 kJ/mol lower. The largest fall in a barrier was 41 kJ/mol (13%). The reaction enthalpies moved by a mean of 0.1 kJ/mol (0.04%). That leaves out 1 whose repeat hadn't ended.", "products_less_reactants": {"enthalpy_at_298_K_kJ_per_mol": {"ωB97M-V": 150.5, "PBE0-D3(BJ)": 152.6, "r²SCAN-D4": 151.4, "ωB97M(2)": 151.1, "CCSD(T)": 151.0}, "agreement": "The 5 values agree on its sign. They span 2 kJ/mol, or 1% of ωB97M-V's.", "its_parts_kJ_per_mol": {"ωB97M-V electronic energy": 160.8, "spin–orbit shift": 0.0, "PBE0-D3(BJ) zero-point energy": -13.0, "heating to 298 K": 2.8}, "PBE0-D3(BJ)_entropy_at_298_K_J_per_mol_K": 139, "ωB97M-V_Gibbs_energy_at_1_bar_kJ_per_mol": {"298 K": 109, "500 K": 80, "700 K": 51}, "D3(BJ)_dispersion's_part_of_PBE0's_value_kJ_per_mol": 10.4}, "the_broken_bond_in_PBE0-D3(BJ)": {"ligand": "NH3", "distances_Å": {"Al–N": 1.997}, "bond_order": 0.41, "relaxed_force_constant_N_per_m": 145, "ligand's_intrinsic_charge_e": 0.26, "ligand's_Bader_charge_e": 0.03, "electronic_energy_to_part_the_unrelaxed_fragments_kJ_per_mol": 189, "their_relaxation_afterwards_kJ_per_mol": {"the rest": -26, "the ligand": 0}}, "ceilings_on_the_rate": {"method": "A rough ceiling, as no path was searched: the equilibrium constant, times the rate at which the two products would rejoin if every collision of hard spheres 5 Å across did so, and at most kT/h. A barrier to rejoining, a change of spin or the need to line up makes the real rate lower, perhaps by powers of ten. It's the forward rate alone, in the high-pressure limit, so a small molecule at a reactor's pressure can be far slower, and a surface far faster. The rates aren't checked against measurements, and an error of 10 kJ/mol changes one 8-fold at 300 °C. The methods share their entropies, whose error can be tenfold too, and isn't in the spread.", "200 °C": {"log10_of_the_rate_per_s": {"ωB97M-V": 0.7, "PBE0-D3(BJ)": 0.5, "r²SCAN-D4": 0.6, "ωB97M(2)": 0.7, "CCSD(T)": 0.7}, "spread_across_methods_in_powers_of_ten": 0.2, "in_ωB97M-V": {"set_by": "the products' parting", "ΔH_kJ_per_mol": 149, "log10_of_the_prefactor_of_exp(−ΔH/RT)_per_s": 17.2}}, "300 °C": {"log10_of_the_rate_per_s": {"ωB97M-V": 3.6, "PBE0-D3(BJ)": 3.4, "r²SCAN-D4": 3.5, "ωB97M(2)": 3.5, "CCSD(T)": 3.6}, "spread_across_methods_in_powers_of_ten": 0.2, "in_ωB97M-V": {"set_by": "the products' parting", "ΔH_kJ_per_mol": 148, "log10_of_the_prefactor_of_exp(−ΔH/RT)_per_s": 17.1}}, "400 °C": {"log10_of_the_rate_per_s": {"ωB97M-V": 5.6, "PBE0-D3(BJ)": 5.5, "r²SCAN-D4": 5.6, "ωB97M(2)": 5.6, "CCSD(T)": 5.6}, "spread_across_methods_in_powers_of_ten": 0.2, "in_ωB97M-V": {"set_by": "the products' parting", "ΔH_kJ_per_mol": 147, "log10_of_the_prefactor_of_exp(−ΔH/RT)_per_s": 17.0}}}, "species": [{"species": "AlBr3(NH3)", "name": "amminetribromoaluminium", "formula": "H3AlBr3N", "spin": "singlet", "starts_relaxed": {"by the learned potential": 32, "by DFT, until clearly higher": 4}, "in_PBE0-D3(BJ)": {"bonds_to_the_centre": [{"ligand": "Br", "count": 3, "distances_Å": {"Al–Br": 2.271}, "bond_order": 0.9, "relaxed_force_constant_N_per_m": 189, "ligand's_intrinsic_charge_e": -0.36}, {"ligand": "NH3", "count": 1, "distances_Å": {"Al–N": 1.997}, "bond_order": 0.41, "relaxed_force_constant_N_per_m": 145, "ligand's_intrinsic_charge_e": 0.26}], "angles_degrees": {"Br–Al–Br": [116], "Br–Al–N": [101]}, "centre's_charge_e": {"intrinsic": 0.81, "Bader": 2.38}, "dipole_moment_D": 5.93, "highest_filled_level_eV": -7.89, "orbital_gap_eV": 6.68, "zero_point_energy_kJ_per_mol": 113.2, "entropy_at_298_K_J_per_mol_K": 399, "strongest_harmonic_infrared_bands_[cm⁻¹,km/mol]": [[442, 190], [709, 176], [1288, 220], [1638, 62], [3594, 87]], "atoms_Å": "Al 0.000 0.000 0.000; Br 1.589 -1.411 -0.801; Br -1.409 0.911 -1.530; Br -0.901 -0.531 2.016; N 1.109 1.587 0.487; H 1.812 1.339 1.177; H 1.586 1.959 -0.329; H 0.531 2.325 0.878"}}, {"species": "AlBr3", "name": "aluminium tribromide", "formula": "AlBr3", "spin": "singlet", "starts_relaxed": {"by the learned potential": 16, "by DFT, until clearly higher": 3}, "in_PBE0-D3(BJ)": {"bonds_to_the_centre": [{"ligand": "Br", "count": 3, "distances_Å": {"Al–Br": 2.225}, "bond_order": 1.03, "relaxed_force_constant_N_per_m": 229, "ligand's_intrinsic_charge_e": -0.27}], "angles_degrees": {"Br–Al–Br": [120]}, "centre's_charge_e": {"intrinsic": 0.82, "Bader": 2.31}, "dipole_moment_D": 0.0, "highest_filled_level_eV": -8.61, "orbital_gap_eV": 6.89, "zero_point_energy_kJ_per_mol": 9.5, "entropy_at_298_K_J_per_mol_K": 345, "strongest_harmonic_infrared_bands_[cm⁻¹,km/mol]": [[170, 15], [507, 283]], "atoms_Å": "Al 0.000 0.000 0.000; Br 0.593 -1.362 -1.656; Br -0.031 2.201 -0.326; Br -0.561 -0.838 1.983"}}, {"species": "NH3", "name": "ammonia", "formula": "H3N", "smiles": "N", "spin": "singlet"}], "run_times": ["search over shapes, conformers and spins, with the learned potential OrbMol-v2, 3 runs (4 to 8 atoms): 11 to 43 s each on 4 vCPUs (AMD EPYC).", "PBE0-D3(BJ) relaxations and vibrations, in the DFT code, 3 runs (4 to 8 atoms): 7 to 633 s each on 4 vCPUs (AMD EPYC).", "single points in four functionals, with PBE0's charges and bond orders, in the DFT code, 3 runs (4 to 8 atoms): 15 to 122 s each on 4 vCPUs (AMD EPYC).", "CCSD(T) in a triple-zeta basis, and MP2 in a quadruple-zeta one, in the DFT code (8 atoms): 74 s on 16 vCPUs (AMD EPYC).", "CCSD(T) in a triple-zeta basis, and MP2 in a quadruple-zeta one, in the DFT code (4 atoms): 26 s on 8 vCPUs (AMD EPYC).", "CCSD(T) in a triple-zeta basis, and MP2 in a quadruple-zeta one, in the DFT code (4 atoms): 3 s on 4 vCPUs (AMD EPYC).", "PBE0-D3(BJ) single points of the two unrelaxed fragments, in the DFT code (4 atoms): 10 s on 4 vCPUs (AMD EPYC)."]}